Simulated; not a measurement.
{"formula": "Rb3Ba2NpS6", "space_group": "C2/m", "property": "orbital make-up of the electronic states", "method": {"name": "r²SCAN+rVV10, with Löwdin's projections of the states", "program": "our DFT code", "known_error": "In our tests on 61 crystals, our DFT code and VASP agreed within 0.05 eV on a centre and 1 point on a share nine times in ten, but another choice of orbitals often changes a share by 10 to 60% of itself, and typically moves a centre by 0.1 eV, or by 0.3 for an early metal's d and 0.7 for a metal's p."}, "notes": ["Our DFT code projects the states on free atoms' orbitals, made orthogonal by Löwdin's method, and our own script averages over energy, so counts and shares are approximate.", "A shell's centre is the mean energy of the middle 80% of its filled states, over all its element's atoms, and its marks are the means around their 10% and 90% points. Its count includes its share of the bonds, so a formally empty shell has one too.", "Energies are from the valence-band top, and states are counted down to −12 eV, or −17 for Rb 4p, Ba 5p, Np 6d and S 3p. A shell may have gaps between its marks, so its centre is a mean and needn't be a level. Weight in a distant band can pull a mark far out, and the centre too.", "In reality the 5f states of Np are much changed by spin–orbit coupling and by correlation, which are left out, so their figures are only a rough guide.", "The shares of the highest filled and the lowest empty state are means over any states that are degenerate with them. Those within 0.3 eV can differ, since a flatter band nearby can outweigh that state.", "The rest of the states lies in shells that aren't named, such as most elements' outer s, or in no orbital, as between the atoms. Most metals' empty p shells aren't projected on, so their neighbours' counts and shares take in part of that weight.", "The empty d shell of Ba is projected on for the shares, and not for the counts.", "The d shells of Ba and Np are wide enough to take in part of the neighbours' states, so their weight in the filled states can be too high.", "These states are calculated without spin–orbit coupling, which would split Ba 5p and Rb 4p.", "The remaining notes are on the crystal's structure and ground state.", "A partly filled 5f shell has several states in r²SCAN, and a calculation can end in one that is up to 0.1 eV per atom above the lowest, with another gap and another ranking of the magnetic orders.", "The ground state's moments on neptunium are the spins alone, without the orbital moments that spin–orbit coupling brings. The real moments on neptunium, and their order, may be quite different, or they may vanish.", "r²SCAN puts the filled 5f levels of neptunium too high and the empty ones too low, so the real gap may be much wider than r²SCAN's.", "r²SCAN+rVV10 can choose the wrong magnetic order, or give one to a crystal that really has none."], "caution": "The crystal's structure or ground state is in some doubt; see the notes after the results.", "values": {"filled_shells": {"Rb 4p": {"electrons_per_atom": 6.0, "centre_eV": -10.54, "lower_mark_eV": -11.1, "upper_mark_eV": -10.2}, "Ba 5p": {"electrons_per_atom": 6.0, "centre_eV": -12.06, "lower_mark_eV": -12.7, "upper_mark_eV": -10.7}, "Np 6d": {"electrons_per_atom": 2.6, "centre_eV": null, "lower_mark_eV": null, "upper_mark_eV": -1.9}, "Np 5f": {"electrons_per_atom": 3.8, "centre_eV": -1.03, "lower_mark_eV": -1.6, "upper_mark_eV": -0.1}, "S 3p": {"electrons_per_atom": 5.0, "centre_eV": -1.53, "lower_mark_eV": -2.5, "upper_mark_eV": -0.7}}, "shares_within_0.3_eV_of_the_valence_band_top_percent": {"Np 5f": 59, "S 3p": 36, "Ba 5d": 2, "the rest": 3}, "shares_within_0.3_eV_of_the_conduction_band_bottom_percent": {"Np 5f": 57, "S 3p": 33, "Ba 5d": 4, "the rest": 5}, "shares_of_the_highest_filled_state_percent": {"Np 5f": 54, "S 3p": 42, "Ba 5d": 2, "the rest": 2}, "shares_of_the_lowest_empty_state_percent": {"Np 5f": 61, "S 3p": 26, "Ba 5d": 5, "the rest": 8}}, "structure": {"cell": {"a": 7.627, "b": 13.172, "c": 7.959, "beta": 108.77}, "sites": [["Rb", "2a", 0, 0, 0], ["Rb", "4g", 0, 0.3272, 0], ["Ba", "4h", 0, 0.1665, 0.5], ["Np", "2d", 0, 0.5, 0.5], ["S", "4i", 0.2851, 0, 0.7025], ["S", "8j", 0.2115, 0.3565, 0.7032]], "relaxed_in": "r²SCAN+rVV10", "starting_structure": "a calculated one from the Alexandria database"}, "ground_state": {"method": "r²SCAN+rVV10", "program": "our DFT code", "energy_above_hull_meV_per_atom": 17, "magnetic_order": "antiferromagnetic", "kind_of_order_is_decided_in_this_method": false}, "notes_on_the_results": {"notes": ["Part of Np 6d lies far down, among the s bands, which pull its lower mark down to −11.7 eV, and can pull its centre too, which comes out at −3.89 eV, so neither is given as a value.", "The highest energy at which Rb 4p holds most of the states is −9.90 eV, and the next band begins 7.05 eV above that. The highest energy at which Ba 5p holds most of the states is −11.90 eV, with no empty range between that and the next filled states.", "The remaining notes are on the crystal's structure and ground state.", "The magnetic order is undecided, since the lowest states are too close to rank with confidence. The spins lie 7.6 Å or more apart and hardly couple, so they would be paramagnetic at all but the lowest temperatures.", "The gap depends on the order: in r²SCAN+rVV10 and on the same k-points, another state, with a net moment of 2.0 μB per formula unit, has a gap that is 0.07 eV narrower."]}, "run_times": {"this_property": ["Our DFT code, r²SCAN+rVV10 single point with density of states, 2 runs (24 atoms, 48 k-points, 320-point k-mesh for the density of states, spin-polarised): 4.1 to 5.8 min each on 16 vCPUs (Intel Xeon).", "Of these, the runs added for the analysis of the shells (methods run: r²SCAN+rVV10) used 93 vCPU-minutes.", "Of these, the runs added for the analysis of the band edges (methods run: r²SCAN+rVV10) used 65 vCPU-minutes.", "A calculation may also rest on runs that weren't added for it."]}}